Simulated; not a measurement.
{"formula": "Li3BN2", "space_group": "P2_1/c", "property": "point defect", "of": {"defect": "Si on B's site"}, "method": {"name": "r²SCAN supercell at one k-point, searched from several starting structures in PBEsol, corrected for its size, and set against HSE06's band edges", "program": "VASP 6.6.1, with our DFT code for the band edges and the permittivity, and pydefect 0.10.1 for the correction"}, "notes": ["Charges from +1 to −3 were calculated, in a supercell of 96 atoms whose images lie 9.7 Å apart. There, at one mean-value k-point, away from Γ, VASP relaxed 20 defect structures with PBEsol, and then, with r²SCAN, the best at each charge that the defect held. A relaxation stops, often at its first step in the second functional, once it is predicted to gain under 4 meV more in the first or 8 meV in the second, and that gain is counted. One that runs out of steps may have up to 50 meV left. The size correction (after Kumagai and Oba) uses a static permittivity of 7.7 to 11.2 by axis.", "The remaining notes are on the crystal's structure and ground state.", "The gap in r²SCAN is typically 20 to 30% too narrow, by our tests."], "caution": "Some of these results are doubtful; see the notes after them.", "structure": {"cell": {"a": 5.105, "b": 7.039, "c": 6.722, "beta": 112.85}, "sites": [["Li", "4e", 0.2428, 0.2078, 0.3136], ["Li", "4e", 0.2487, 0.5126, 0.1247], ["Li", "4e", 0.2503, 0.5167, 0.5012], ["B", "4e", 0.2851, 0.6803, 0.8239], ["N", "4e", 0.0652, 0.5618, 0.7813], ["N", "4e", 0.4938, 0.2032, 0.1338]], "relaxed_in": "r²SCAN", "starting_structure": "a calculated one from the Materials Project"}, "values": {"host_band_gap_eV": 4.7, "stable_charges": [1, -1, -2], "transition_levels": [{"charges": "+1/-1", "above_valence_band_eV": 2.81, "below_conduction_band_eV": 1.9}, {"charges": "-1/-2", "above_valence_band_eV": 4.65, "below_conduction_band_eV": 0.06}], "formation_energy_with_fermi_level_at_valence_band_top_eV": {"+1": 0.25, "0": 3.18, "-1": 5.86, "-2": 10.5, "-3": 15.44}, "formation_energy_with_fermi_level_in_mid_gap_eV": 2.6, "growth_for_these_energies": {"favours_the_defect": "most", "chemical_potentials_from_elements_at_0_K_eV": {"Si": -0.93, "B": -1.03}, "in_equilibrium_with": ["solid Li₂₁Si₅ from the Materials Project", "solid Li₂SiN₂ from our own calculations", "solid Li₅SiN₃ from our own calculations"]}, "unpaired_electrons": {"+1": 0, "-1": 0, "-2": 1}, "capture_of_a_carrier": {"charge_before": -1, "captures": "hole", "zero_phonon_line_eV": 2.67, "relaxation_energy_eV": 0.8, "mean_phonon_energy_meV": 81, "huang_rhys_factor": null, "classical_barrier_to_nonradiative_capture_eV": 1.1, "emission_peak_if_radiative_eV": 1.88, "emission_width_at_300_K_eV": 0.63}}, "ground_state": {"method": "r²SCAN", "program": "our DFT code", "energy_above_hull_meV_per_atom": 0, "magnetic_order": "none"}, "notes_on_the_results": {"notes": ["Aligned by the mean electrostatic potential, HSE06's valence-band top lies 0.57 eV below r²SCAN's, and its conduction-band bottom 0.12 eV above r²SCAN's, whose gap is 4.01 eV with the supercell's settings. Unless it is said below, a deep level stays put while those edges move, so its depth changes by that edge's shift.", "The level (+1/−1) takes more than one electron at once (negative U), and there the charge 0 lies 0.13 eV higher.", "At a charge of +1, it has 3 N at 1.63 to 1.81 Å, where B had 2 N at 1.34 Å, and lies 0.7 Å off the site, and one N atom has moved 0.9 Å towards the defect's site. At a charge of −1, it has 2 N at 1.66 Å, where B had 2 N at 1.34 Å, and lies 0.4 Å off the site. At a charge of −2, with one unpaired electron and 56% of the atoms' spin on three N and one Si, it has 2 N at 1.70 Å, where B had 2 N at 1.34 Å, and lies 0.4 Å off the site.", "At a charge of −3 it or the atoms near it can rearrange, but the best such structure that was found misses being stable by 0.23 eV where it comes nearest: it has 2 N at 1.72 Å, where B had 2 N at 1.34 Å, and lies 0.5 Å off the site, and one N atom has moved 0.8 Å off its site.", "At a charge of −1 the defect can capture a hole from the valence-band top, which frees 2.67 eV. The atoms then move, by 9.0 amu^½ Å in mass-weighted distance, and give 0.80 eV to phonons, so the emission peaks at 1.88 eV. Of that relaxation, 0.35 eV is the correction for the cell's size, mostly for the ions' polarisation beyond it. The motion and its forces are only those within the cell. By the forces that set off that motion, the phonons' mean energy is 81 meV, and so the Huang–Rhys factor is 9.9. That makes the band 0.60 eV wide at half its height in the cold, and 0.63 eV at 300 K. The two states' parabolas cross 1.1 eV up, which is the classical barrier to capture without light. Any error in HSE06's gap passes into these energies. This capture is at the level (0/−1), 2.67 eV above the valence-band top and 2.03 eV below the conduction-band bottom. That isn't among the levels above, since the state at a charge of 0 misses being stable by 0.13 eV where it comes nearest. In that state, with one unpaired electron and 74% of the atoms' spin on four N and one Si, it has 3 N at 1.67 to 1.92 Å, where B had 2 N at 1.34 Å, and lies 0.8 Å off the site, and one N atom has moved 0.7 Å towards the defect's site. Stiff modes rule the phonons' mean energy, and far softer ones the atoms' motion, so that Huang–Rhys factor can't be trusted. The hole is taken from its band's edge, though by this method it first traps itself in this crystal, by perhaps 0.26 eV, which would lower the zero-phonon line by as much. In our tests in GaN, this method's emission peaks were 0.15 to 0.9 eV too low.", "That near the conduction-band bottom, and at so high a charge, (−1/−2) may not lie in the gap at all, given the error of the correction for the cell's size.", "N₂ is taken as no richer than at 1000 K and 1 bar, and all else is at 0 K. The supercell's shape and volume were held, and the strain around this Si reaches its images, so the formation energies may be too high or too low.", "The level (−1/−2) lies inside r²SCAN's own conduction band, and would leave the gap if it moved with that edge to HSE06's. By this method, the last electron at a charge of −2 is bound hardly more deeply, if at all, than one that traps itself in the perfect crystal, which gains perhaps 0.42 eV with its self-interaction avoided. So it may belong or pass to the host, and that charge may not be stable. Only the nearest neighbours are listed, so longer bonds may be left out. HSE06 often makes so wide a gap too narrow, by a few tenths of an eV or, in the widest, by over 2 eV, so levels may lie further from one edge or both than is given, and one just inside the true gap may be missed. The edges' error also passes into the formation energies of charged states, and of those with a shallow or localised carrier."], "on_the_method": {"known_error": "Twenty donors' levels were 0.15 eV from measured ones on average, but the seven deeper than 0.1 eV were 0.4 off and the worst 1.4; formation energies were 0.5 eV off for Schottky and Frenkel pairs, nearly all in halides, and a like calculation of neutral oxygen vacancies was 0.8 eV off."}}, "run_times": {"this_property": ["Our DFT code, r²SCAN single point (24 atoms, 48 k-points): 10 s on 4 vCPUs (Intel Xeon).", "Our DFT code, HSE06 single point with band energies (24 atoms, 24 k-points, bands at 3 k-points): 40 s on 16 vCPUs (AMD EPYC).", "Our DFT code, r²SCAN single point with band energies (24 atoms, 90 k-points, bands at 4 k-points): 18 s on 4 vCPUs (AMD EPYC).", "Our DFT code, r²SCAN DFPT Γ-point phonons, permittivity and Born charges with their ground state (24 atoms, 48 k-points, further k-points of its own for the field's response): 36 s on 16 vCPUs (AMD EPYC).", "pydefect, finite-size charge corrections, 21 runs: 2 to 3 s each on 4 vCPUs, summing to 44 s.", "Its runs, timed or not, include those on the perfect crystal, and any on an element, but not those behind its hull of competing phases."]}}